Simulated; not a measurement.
{"formula": "Na4VO4", "space_group": "P-1", "property": "magnetic ground state among collinear orders", "method": {"name": "r²SCAN+U (U = 1 eV on V)", "program": "dft", "known_error": "On oxides and halides with a U in our tests, it told rightly whether a magnet has a net moment or is an antiferromagnet in 158 of 184, missed measured ordered moments by 0.3 μB on average, and gave an order to 10 of 11 that really have none. Its competing phases and elements may have used any of our builds. Put on one zero, their energies agreed within 0.13 meV per atom in nine of ten, but about one magnetic run in fifty ended in another state."}, "notes": ["The moments are spins alone, and a site's is that within a sphere whose radius is about 0.4 of its atom's shortest bond.", "A U can give moments to a compound with one d electron that really has none, as it does the metal SrVO₃, and VO₂, whose ions really pair."], "caution": "Some of these results are doubtful; see the notes after them.", "values": {"magnetic_order": "antiferromagnetic", "kind_of_order_is_decided_in_this_method": true, "net_moment_μB_per_formula_unit": 0.0, "site_moments_μB": {"V": [0.71, -0.71]}, "list_of_orders": [{"order": "the ground state's order (spins opposed in all of the V–V pairs at 4.89 Å, none at 5.01 Å, all at 5.18 Å and all at 5.25 Å)", "energy_meV_per_magnetic_atom": -1.1}, {"order": "spins opposed in all of the V–V pairs at 4.89 Å, all at 5.01 Å, all at 5.18 Å and none at 5.25 Å", "energy_meV_per_magnetic_atom": -0.9}, {"order": "spins opposed in all of the V–V pairs at 4.89 Å, all at 5.01 Å, none at 5.18 Å and none at 5.25 Å", "energy_meV_per_magnetic_atom": -0.8}, {"order": "spins opposed in all of the V–V pairs at 4.89 Å, none at 5.01 Å, none at 5.18 Å and all at 5.25 Å", "energy_meV_per_magnetic_atom": -0.6}, {"order": "parallel spins", "energy_meV_per_magnetic_atom": 0}]}, "structure": {"cell": {"a": 5.71, "b": 5.723, "c": 8.521, "alpha": 86.15, "beta": 70.88, "gamma": 68.69}, "sites": [["Na", "2i", 0.0441, 0.2319, 0.4344], ["Na", "2i", 0.2139, 0.7612, 0.1797], ["Na", "2i", 0.226, 0.254, 0.0146], ["Na", "2i", 0.4478, 0.264, 0.6048], ["V", "2i", 0.4016, 0.7823, 0.7562], ["O", "2i", 0.1957, 0.9815, 0.642], ["O", "2i", 0.2219, 0.641, 0.9202], ["O", "2i", 0.3211, 0.4734, 0.376], ["O", "2i", 0.4365, 0.0239, 0.1995]], "relaxed_in": "r²SCAN+U (U = 1 eV on V)", "starting_structure": "a calculated one from the Materials Project"}, "ground_state": {"method": "r²SCAN+U", "program": "dft", "energy_above_hull_meV_per_atom": 0}, "notes_on_the_results": {"notes": ["By their coarse meshes of k-points, the list's energies can be several meV off.", "Spins are opposed in all of the V–V pairs at 4.89 Å and in none at 5.01 Å. The spins form (100) layers 1.0 to 4.0 Å apart, two up and two down.", "This is the lowest state found from 17 collinear starts. The list's distances and energies, per V, are from rougher runs with fewer k-points, on the structure relaxed from parallel spins. With the full k-points, and relaxed only where that promised a gain, this state lies 1.1 meV per V below parallel spins. Relaxing this order promised next to no gain, so its structure is the one to which the parallel start relaxed. The list leaves out further states, from −0.6 up.", "The electrons with a U may settle in several states, and this is the lowest that a search found in this cell."]}}